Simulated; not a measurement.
{"material": "amorphous SiO₂/largely crystalline HfO₂ with an oxide layer of 75% Ba and 25% Eu", "family": "dipole layers between amorphous silica and largely crystalline hafnia", "design": {"dopant": "Eu", "codopant": "Ba", "share": 75}, "added_cations_1e14_per_cm2": {"Ba": 5.44, "Eu": 1.81}, "method": "Learned potentials made this structure. NEP89 quenched the two films, and PET-MAD relaxed them, and then, with every mass set to 25 u, melted the middle of the stack at 5000 K, held it at 3200 K for 4.5 ps, cooled it to 1400 K in 9 ps and then to 100 K, and relaxed it. r²SCAN in VASP at 420 eV (PAW, Γ point, dipole correction) then relaxed it for up to 12 steps, towards 0.12 eV/Å. Atoms tagged 0 stayed where the potentials put them, and those tagged 2 moved as one body. A threshold shift is the vacuum step of a blank, which is the same stack with a layer of HfO₂, less this stack's. The learned potential is poor for open 4f shells, so it melted Y in place of Eu, and only the DFT relaxation tells the two apart. There Eu is trivalent, with its 4f electrons held in the core, so their levels are left out of the gap. Our DFT code has no PAW file of Eu, Gd or Yb with 4f in the core, so VASP calculated these cells. The undoped ones are our DFT code's.", "check_against_measurements": "This method missed its check: for six elements, differences between mean shifts were 0.32 V off, where 0.25 was allowed and predicting no change gives 0.44. That supports a large change's direction, and not its size. The other quantities are unchecked. No measured shift was compared for Ba. No measured shift was compared for Eu.", "limits": "There is no silicon channel, gate metal or fixed charge, and the layer was put at the interface by hand. The potentials have no explicit long-range electrostatics. PET-MAD's energies favour large dipoles more than r²SCAN's do, so it probably exaggerates differences between layers. The slab's free faces can set its gap. The melt's height is fixed by an assumed volume for each oxide, which the added thickness mostly repeats.", "note": "This is one small glass. Its step scatters from glass to glass by 0.6 to 1.2 V, depending on the layer, so only the mean of many is a prediction. A state's shares are of its weight inside VASP's PAW spheres, and another division would give other shares.", "zero_of_the_shifts": "The blank only adds HfO₂ to HfO₂, which should shift nothing, yet its vacuum step lies 0.26 ± 0.05 V from that of the stack with no layer, for an unknown cause. So the zero of these shifts is unsure by about that much, and those from the blank were mostly more negative than the measured ones.", "threshold_shift_of_all_cells_V": {"mean": -1.198, "standard_error": 0.086, "cells": 127, "mean_from_the_stack_with_no_layer": -0.934}, "r2SCAN": {"vacuum_step_hafnia_less_silica_eV": -0.159, "slab_gap_eV": 3.936, "highest_filled_state_shares": {"Si": 0.0, "O": 0.93, "Hf": 0.06, "Ba": 0.0, "Eu": 0.01}, "lowest_empty_state_shares": {"Si": 0.09, "O": 0.36, "Hf": 0.2, "Ba": 0.15, "Eu": 0.2}, "threshold_shift_V": -1.682, "largest_force_left_eV_per_angstrom": 0.222, "dopants": {"Ba": {"effective_coordination_number": 5.36, "oxygen_bond_angstrom": 2.746, "share_of_its_oxygens_on_Si": 0.67, "share_of_its_oxygens_on_Hf": 0.56}, "Eu": {"effective_coordination_number": 5.61, "oxygen_bond_angstrom": 2.322, "share_of_its_oxygens_on_Si": 0.55, "share_of_its_oxygens_on_Hf": 0.55}}, "Si_O_Si_bridges": 40, "oxygens_on_one_Si": 16, "O_O_bonds": 0}, "structure_from_the_learned_potentials": {"cell_angstrom": [10.5, 10.5, 30.0], "elements": "Si O O O O Si Si O O O Si O Si O O Si Si O Si Si O O O O O O O Si O O Si O O O O O O O Si O Si Si O O Si O Si O O O O Si O O O O Si O O O Si O O Si O O Si O O Si Si Si O O O O Hf O O Hf Hf O O O O O Hf O O O O O Hf O O O Hf O O O O O O Hf O O Hf Hf Hf O O O O O Hf O O Hf Hf Hf O O Hf O O Hf O O O O Hf Hf O O Hf O Hf O Hf Hf O Hf Hf O Ba O O O Ba Eu Ba Ba O Ba Ba O O Eu O O O", "tags": "11111010010010001101010101001101001111001001101010010010000111100101101111211121121112111212112221221111212212122111111222222121212211222212222211111111111111111", "positions_angstrom": [[6.848, 0.303, 13.172], [7.983, 9.847, 12.485], [4.202, 8.749, 16.466], [1.144, 2.193, 14.481], [7.41, 1.818, 13.424], [1.683, 9.349, 6.08], [9.203, 6.858, 9.781], [3.358, 4.165, 8.676], [4.925, 0.256, 5.838], [8.559, 8.182, 10.473], [9.61, 0.079, 6.265], [5.833, 0.377, 8.305], [2.46, 0.785, 10.857], [0.012, 7.313, 8.957], [5.95, 8.423, 5.509], [5.747, 9.278, 8.575], [8.649, 2.021, 10.113], [1.726, 1.663, 11.968], [7.364, 8.308, 6.353], [7.127, 3.115, 12.475], [2.105, 6.207, 7.924], [0.57, 4.012, 12.465], [8.967, 1.576, 6.087], [8.904, 6.153, 16.393], [4.511, 8.769, 7.629], [5.485, 8.983, 10.159], [7.072, 8.589, 7.936], [4.584, 9.181, 6.035], [5.611, 0.321, 12.121], [2.72, 8.255, 18.63], [1.116, 0.447, 8.386], [4.832, 8.289, 12.674], [8.209, 4.13, 6.777], [3.106, 8.949, 5.357], [10.439, 9.182, 12.046], [5.548, 3.558, 12.584], [7.957, 4.472, 12.67], [4.714, 5.318, 14.409], [8.014, 2.541, 7.009], [8.266, 6.064, 8.677], [9.09, 9.566, 11.312], [0.682, 6.831, 7.552], [0.907, 7.991, 6.474], [9.021, 0.467, 10.44], [4.824, 9.497, 11.612], [1.533, 2.036, 8.371], [8.949, 4.52, 16.657], [8.243, 2.182, 8.581], [1.363, 4.9, 10.099], [2.145, 10.183, 7.392], [6.48, 2.259, 6.601], [4.232, 8.72, 18.098], [10.131, 0.107, 7.822], [10.202, 5.732, 6.896], [7.384, 2.555, 10.967], [7.892, 6.78, 6.184], [8.597, 5.654, 7.128], [3.987, 2.076, 7.411], [8.492, 9.428, 5.945], [9.645, 5.771, 10.944], [1.584, 2.833, 13.117], [3.532, 6.362, 10.259], [9.874, 3.077, 10.346], [5.31, 1.259, 7.042], [0.48, 10.253, 5.386], [3.444, 1.76, 9.987], [3.064, 2.584, 8.609], [1.361, 0.018, 9.913], [3.032, 3.593, 13.231], [2.675, 5.5, 9.244], [4.512, 3.79, 13.871], [0.097, 4.383, 10.95], [0.175, 0.391, 20.927], [5.474, 4.839, 18.976], [1.937, 9.296, 22.829], [8.884, 3.966, 15.151], [7.497, 7.337, 17.824], [9.193, 0.272, 18.625], [8.936, 9.296, 22.827], [2.068, 1.218, 20.443], [2.252, 7.09, 20.48], [3.688, 8.97, 24.642], [1.711, 0.473, 18.675], [3.982, 7.869, 20.874], [9.185, 3.033, 20.012], [1.933, 1.324, 22.627], [8.91, 5.687, 14.085], [0.133, 5.565, 21.0], [1.871, 5.617, 19.016], [5.436, 4.045, 22.827], [0.599, 9.13, 16.695], [8.937, 4.048, 22.831], [5.48, 6.633, 20.464], [4.015, 2.266, 19.908], [3.686, 1.277, 24.582], [0.185, 6.53, 24.592], [3.688, 10.409, 23.111], [6.81, 2.026, 19.496], [7.187, 6.528, 24.587], [1.938, 4.048, 22.826], [0.53, 8.183, 20.372], [7.176, 0.004, 20.999], [3.591, 0.033, 21.044], [5.345, 0.74, 20.32], [0.189, 3.718, 24.641], [7.584, 3.879, 17.382], [5.436, 7.824, 24.217], [0.186, 10.411, 23.112], [7.342, 3.995, 19.492], [7.185, 3.718, 24.643], [1.622, 3.111, 19.856], [0.186, 8.972, 24.64], [8.934, 1.324, 22.631], [3.433, 3.973, 17.34], [3.449, 4.106, 19.3], [4.884, 2.814, 15.117], [8.792, 5.5, 19.138], [8.8, 1.086, 20.388], [9.246, 7.066, 20.452], [8.936, 7.824, 24.218], [8.938, 6.576, 22.633], [3.688, 6.528, 24.589], [5.436, 2.573, 24.217], [5.434, 1.323, 22.631], [0.186, 1.278, 24.584], [0.145, 4.366, 19.37], [7.185, 8.97, 24.642], [5.337, 7.591, 18.585], [5.434, 6.571, 22.634], [7.414, 8.847, 16.66], [8.936, 2.573, 24.217], [1.936, 7.825, 24.221], [7.572, 7.096, 13.882], [6.982, 5.13, 21.068], [0.187, 5.163, 23.118], [5.437, 9.295, 22.825], [3.687, 5.162, 23.116], [7.187, 1.277, 24.588], [0.288, 9.485, 18.572], [7.187, 5.16, 23.116], [1.935, 6.576, 22.636], [1.937, 2.573, 24.213], [7.188, 10.411, 23.114], [3.686, 3.719, 24.641], [1.545, 6.7, 16.573], [7.307, 7.544, 20.082], [3.276, 9.99, 11.433], [10.356, 4.142, 17.388], [1.77, 7.453, 12.039], [5.393, 4.536, 16.546], [2.54, 1.537, 16.38], [7.046, 0.822, 16.931], [9.369, 7.931, 18.565], [9.493, 9.045, 14.697], [5.89, 6.186, 11.617], [6.528, 10.154, 14.586], [3.696, 5.352, 20.927], [5.835, 8.016, 15.032], [6.29, 6.428, 16.469], [0.107, 6.693, 14.062], [4.924, 10.177, 18.637]]}, "structure_after_r2SCAN": {"cell_angstrom": [10.5, 10.5, 30.0], "elements": "Si O O O O Si Si O O O Si O Si O O Si Si O Si Si O O O O O O O Si O O Si O O O O O O O Si O Si Si O O Si O Si O O O O Si O O O O Si O O O Si O O Si O O Si O O Si Si Si O O O O Hf O O Hf Hf O O O O O Hf O O O O O Hf O O O Hf O O O O O O Hf O O Hf Hf Hf O O O O O Hf O O Hf Hf Hf O O Hf O O Hf O O O O Hf Hf O O Hf O Hf O Hf Hf O Hf Hf O Ba O O O Ba Eu Ba Ba O Ba Ba O O Eu O O O", "tags": "11111010010010001101010101001101001111001001101010010010000111100101101111211121121112111212112221221111212212122111111222222121212211222212222211111111111111111", "positions_angstrom": [[6.836, 0.278, 13.165], [7.992, 9.872, 12.446], [4.094, 8.633, 16.415], [1.212, 2.32, 14.474], [7.347, 1.805, 13.424], [1.683, 9.349, 6.08], [9.198, 6.87, 9.777], [3.358, 4.165, 8.676], [4.925, 0.256, 5.838], [8.549, 8.193, 10.455], [9.61, 0.079, 6.265], [5.833, 0.377, 8.305], [2.445, 0.784, 10.86], [0.012, 7.313, 8.957], [5.95, 8.423, 5.509], [5.747, 9.278, 8.575], [8.675, 1.992, 10.098], [1.691, 1.652, 11.967], [7.364, 8.308, 6.353], [7.098, 3.072, 12.43], [2.105, 6.207, 7.924], [0.508, 4.021, 12.433], [8.967, 1.576, 6.087], [8.865, 5.978, 16.29], [4.511, 8.769, 7.629], [5.476, 8.973, 10.149], [7.072, 8.589, 7.936], [4.584, 9.181, 6.035], [5.59, 0.277, 12.125], [2.597, 8.123, 18.577], [1.116, 0.447, 8.386], [4.786, 8.237, 12.632], [8.209, 4.13, 6.777], [3.106, 8.949, 5.357], [10.447, 9.155, 12.043], [5.523, 3.526, 12.457], [7.933, 4.428, 12.609], [4.719, 5.304, 14.262], [8.014, 2.541, 7.009], [8.266, 6.064, 8.677], [9.112, 9.562, 11.298], [0.682, 6.831, 7.552], [0.907, 7.991, 6.474], [9.083, 0.446, 10.401], [4.8, 9.468, 11.597], [1.533, 2.036, 8.371], [8.884, 4.336, 16.558], [8.243, 2.182, 8.581], [1.345, 4.902, 10.071], [2.145, 10.183, 7.392], [6.48, 2.259, 6.601], [4.119, 8.575, 18.048], [10.131, 0.107, 7.822], [10.202, 5.732, 6.896], [7.397, 2.464, 10.954], [7.892, 6.78, 6.184], [8.597, 5.654, 7.128], [3.987, 2.076, 7.411], [8.492, 9.428, 5.945], [9.626, 5.77, 10.923], [1.576, 2.885, 13.06], [3.535, 6.354, 10.261], [9.879, 3.073, 10.304], [5.31, 1.259, 7.042], [0.48, 10.253, 5.386], [3.432, 1.761, 9.99], [3.064, 2.584, 8.609], [1.36, 0.011, 9.906], [2.992, 3.7, 13.006], [2.675, 5.5, 9.244], [4.455, 3.789, 13.708], [0.072, 4.387, 10.915], [0.073, 0.256, 20.839], [5.378, 4.665, 18.909], [1.831, 9.157, 22.724], [8.847, 3.818, 15.04], [7.428, 7.182, 17.78], [9.091, 0.112, 18.583], [8.83, 9.157, 22.722], [1.97, 1.087, 20.364], [2.15, 6.946, 20.409], [3.581, 8.831, 24.537], [1.596, 0.343, 18.609], [3.883, 7.711, 20.792], [9.089, 2.893, 19.922], [1.827, 1.184, 22.522], [8.906, 5.591, 14.046], [0.01, 5.403, 20.912], [1.754, 5.467, 18.954], [5.33, 3.906, 22.722], [0.491, 9.018, 16.657], [8.831, 3.909, 22.726], [5.376, 6.481, 20.379], [3.904, 2.12, 19.786], [3.58, 1.138, 24.477], [0.079, 6.39, 24.487], [3.582, 10.27, 23.006], [6.715, 1.899, 19.443], [7.08, 6.389, 24.482], [1.831, 3.909, 22.721], [0.416, 8.027, 20.325], [7.072, -0.125, 20.909], [3.488, -0.088, 20.954], [5.238, 0.621, 20.265], [0.083, 3.579, 24.536], [7.522, 3.702, 17.294], [5.33, 7.685, 24.112], [0.079, 10.272, 23.007], [7.254, 3.855, 19.399], [7.079, 3.579, 24.538], [1.528, 2.979, 19.796], [0.079, 8.833, 24.536], [8.828, 1.185, 22.526], [3.316, 3.847, 17.276], [3.339, 3.962, 19.23], [4.714, 2.758, 14.929], [8.698, 5.352, 19.028], [8.698, 0.96, 20.325], [9.149, 6.9, 20.378], [8.83, 7.685, 24.113], [8.831, 6.436, 22.528], [3.582, 6.389, 24.484], [5.33, 2.434, 24.112], [5.328, 1.184, 22.526], [0.08, 1.139, 24.479], [0.048, 4.209, 19.299], [7.078, 8.83, 24.537], [5.206, 7.413, 18.507], [5.328, 6.432, 22.529], [7.343, 8.688, 16.614], [8.83, 2.434, 24.112], [1.829, 7.686, 24.116], [7.585, 7.007, 13.801], [6.906, 4.992, 20.969], [0.081, 5.024, 23.013], [5.331, 9.156, 22.72], [3.581, 5.023, 23.011], [7.081, 1.138, 24.483], [0.198, 9.34, 18.536], [7.081, 5.021, 23.011], [1.829, 6.436, 22.532], [1.83, 2.434, 24.108], [7.082, 10.272, 23.009], [3.58, 3.58, 24.536], [1.392, 6.537, 16.534], [7.212, 7.379, 19.973], [3.263, 9.986, 11.422], [10.27, 3.948, 17.321], [1.79, 7.413, 12.075], [5.332, 4.37, 16.467], [2.489, 1.43, 16.356], [6.974, 0.634, 16.96], [9.299, 7.766, 18.492], [9.4, 8.941, 14.678], [5.945, 6.175, 11.586], [6.545, 10.076, 14.559], [3.591, 5.216, 20.834], [5.755, 7.893, 14.974], [6.256, 6.282, 16.414], [0.092, 6.608, 14.028], [4.833, 10.018, 18.592]]}, "run_times": ["melt and quench of 2 cells with the learned potential PET-MAD, 64 runs (161 atoms): 1,944 to 5,264 s each on 4 vCPUs (AMD EPYC, Intel Xeon).", "r²SCAN relaxation in VASP, 128 runs (161 atoms): 1,142 to 6,429 s each on 16 vCPUs (AMD EPYC, Intel Xeon).", "HSE06 single point in VASP, 4 runs (161 atoms): 1,401 to 2,580 s each on 16 vCPUs (AMD EPYC)."]}